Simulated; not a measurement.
{"formula": "TlMnP3O9", "space_group": "Pnma", "property": "band gap", "method": {"name": "HSE06, without phonons or spin–orbit coupling, but for the values that name the coupling", "program": "dft", "known_error": "In our tests on 44 magnetic insulators of 3d metals, HSE06 missed the measured gap, mostly an edge of absorption, by 0.7 eV on average, and was usually too wide."}, "notes": ["Excitations within a partly filled d shell can absorb light far below this gap.", "That is with the moments along c, and is only an estimate, since a magnet's band edges may be other states in the two methods.", "Coordinates of k are in the reciprocal axes of the conventional cell.", "The remaining notes are on the crystal's structure and ground state.", "r²SCAN+U can choose the wrong magnetic order, or give one to a crystal that really has none."], "caution": "The crystal's structure or ground state is in some doubt; see the notes after the results.", "values": {"band_gap_eV": 5.25, "gap_type": "direct", "valence_top_at": "zone-boundary point k = (0.5, 0, 0.5)", "conduction_bottom_at": "zone-boundary point k = (0.5, 0, 0.5)", "least_direct_gap_eV": 5.25, "band_gap_with_spin_orbit_eV": 4.97, "sizes_of_the_largest_moments_within_atomic_spheres_μB": {"Mn": 4.26}}, "structure": {"cell": {"a": 9.478, "b": 7.361, "c": 12.226}, "sites": [["Tl", "4c", 0.0896, 0.25, 0.0777], ["Mn", "4c", 0.4861, 0.25, 0.7176], ["P", "4c", 0.205, 0.25, 0.5447], ["P", "8d", 0.2466, 0.0472, 0.3493], ["O", "4c", 0.1031, 0.25, 0.6353], ["O", "4c", 0.2896, 0.25, 0.3117], ["O", "4c", 0.3607, 0.25, 0.5657], ["O", "8d", 0.118, 0.051, 0.8698], ["O", "8d", 0.143, 0.5265, 0.2703], ["O", "8d", 0.169, 0.0819, 0.4643]], "relaxed_in": "r²SCAN+U (U = 1.7 eV on Mn)", "starting_structure": "a calculated one from the Materials Project"}, "ground_state": {"method": "r²SCAN+U", "program": "dft", "energy_above_hull_meV_per_atom": 0, "band_gap_eV": 4.27, "band_gap_with_spin_orbit_eV": 3.99, "magnetic_order": "antiferromagnetic", "kind_of_order_is_decided_in_this_method": false}, "notes_on_the_results": {"notes": ["The valence bands are as high at the zone-boundary point k = (0, 0, 0.5), to within 0.01 eV.", "The gap with spin–orbit coupling is HSE06's, less the 0.28 eV that the coupling takes from the gap in r²SCAN+U on this structure.", "The remaining notes are on the crystal's structure and ground state.", "The magnetic order is undecided, since the lowest states are too close to rank with confidence.", "The ground state's band edges weren't searched for again with spin–orbit coupling, so its gap with that may be too wide."]}, "run_times": {"this_property": ["HSE06 single point with band energies (56 atoms, 8 k-points, bands at 4 k-points, spin-polarised): 72 s on 32 vCPUs (AMD EPYC)."]}}